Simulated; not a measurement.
{"formula": "SrIr6Si4", "space_group": "P-6m2", "property": "Mössbauer parameters", "of": {"nucleus": "193Ir"}, "method": {"name": "r²SCAN", "program": "dft", "known_error": "These runs use's own PAW data, which differ from the ground state's."}, "notes": ["Spin–orbit coupling is left out, which can move the gradients at and beside Ir. In our tests it moved some heavy elements' by next to nothing, and Bi's in Bi₂Se₃ by over half.", "Where the asymmetry is near 1, the signs and Vzz's axis say little."], "structure": {"cell": {"a": 7.031, "c": 3.838}, "sites": [["Sr", "1a", 0, 0, 0], ["Ir", "3j", 0.5328, 0.4672, 0], ["Ir", "3k", 0.2007, 0.7993, 0.5], ["Si", "1c", "1/3", "2/3", 0], ["Si", "3k", 0.8013, 0.1987, 0.5]], "relaxed_in": "r²SCAN", "starting_structure": "a calculated one from the Alexandria database"}, "values": {"sites": {"Ir1": {"isomer_shift_mm_per_s": -0.62, "quadrupole_splitting_mm_per_s": 1.91, "Vzz_1e21_V_per_m2": 12.4, "asymmetry": 0.09, "Vzz_axis": "at right angles to c"}, "Ir2": {"isomer_shift_mm_per_s": -0.51, "quadrupole_splitting_mm_per_s": -1.49, "Vzz_1e21_V_per_m2": -8.61, "asymmetry": 0.88, "Vzz_axis": "at right angles to c"}}, "mean_isomer_shift_mm_per_s": -0.57}, "ground_state": {"method": "r²SCAN", "program": "dft", "energy_above_hull_meV_per_atom": 2, "magnetic_order": "none"}, "notes_on_the_results": {"notes": ["The parameters are for atoms at rest. Velocities are for the γ ray of 73 keV. The splitting has the sign of eQVzz, for the ground level's tabulated quadrupole moment Q of +751 mb (Stone, IAEA, INDC(NDS)-0833, 2021). A site's number counts its element's sites in the structure's order.", "By Löwdin's projections in the DFT code, Ir1's d orbitals hold 8.06 electrons, and dxy + dx²−y² − (dxz + dyz)/2 − dz² is +0.03, with z along the axis of Vzz; Ir2's d orbitals hold 8.12 electrons, and dxy + dx²−y² − (dxz + dyz)/2 − dz² is +0.09, with z along the axis of Vzz. These counts move charge from anions to cations, so they compare only between sites with like neighbours, and to about 0.03 electron. A positive imbalance makes Vzz more positive, but uneven p orbitals, which aren't counted, often outweigh it.", "The isomer shift is against Ir metal, from the density at the nucleus by a straight line that is fitted to the measured shifts of 7 sites. So few sites make the known error itself unsure, and five of them are complex ions, which we calculated in salts of our own choice."]}, "run_times": {"this_property": ["r²SCAN single point with electric field gradients (11 atoms, 1,377 k-points): 81 s on 4 vCPUs (Intel Xeon).", "r²SCAN single point with electric field gradients on a coarser k-mesh as a check (11 atoms, 637 k-points): 13 s on 4 vCPUs (Intel Xeon).", "r²SCAN single point (11 atoms, 637 k-points): 31 s on 4 vCPUs (AMD EPYC).", "Together these used 8.3 vCPU-minutes."]}}